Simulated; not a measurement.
{"material": "perovskite SrTiO₃ with 1 La for Sr and 1 Al for Ti in 4 formula units, in the lowest arrangement found, as a (001) film clamped to the lattice of SrVO₃", "wanted": "its permittivity, soft modes and gap, as a capacitor's dielectric", "series": ["perovskite SrTiO₃ with 1 La for Sr and 1 Al for Ti in 4 formula units, in the lowest arrangement found, as a (001) film clamped to the lattice of an electrode: the electrode changes"], "method": "Plane-wave PAW DFT in VASP 6.6.1 (a patched build, r10), at 0 K and without spin, in a neutral periodic cell, Sr₃LaTi₃AlO₁₂. It has a cutoff of 600 eV, mostly the GW potentials, a correction for Pulay stress, and 16 k-points, moved a quarter of a step off Γ. The learned potential PET-MAD searched for distortions from 33 shaken starts, and PBEsol relaxed its lowest minimum. As the cell repeats, its added La and Al atoms form endless rows of sites under 4 Å apart. Each functional relaxed the atoms and the lattice itself, and went on downhill wherever a vibration at Γ was unstable, alone or with a strain, whose stiffness was taken from the learned potential. So only distortions with this cell's period were tried. The film is a bulk cell with no surfaces, which can stretch and shear out of its plane. Its strain is counted from the stress-free cell's lattice in the same functional, made cubic at its own volume, and is positive in tension. The electrode gives only its lattice, which is relaxed in that functional without spin. The misfit is between the two crystals' lattices, each averaged to its ideal phase's symmetry. Force constants are by central differences: along all 57 directions in PBEsol, and along the soft and polar ones (13 in r²SCAN+rVV10 and 12 in the LDA) in the others, with PBEsol's between the rest. Optical permittivities and Born charges are by perturbation theory, which VASP doesn't have for meta-GGAs. So each permittivity that is labelled r²SCAN+rVV10 has that functional's structure and forces, but PBEsol's optical part and Born charges on that structure. For fields of 1 MV/cm, the atoms are relaxed at fixed strain under the field's forces on their zero-field Born charges, with the symmetry that the field leaves. Gaps are on a finer mesh through Γ. A hybrid's is for the r²SCAN+rVV10 structure, as PBEsol's gap there plus the hybrid's change from it on a coarse mesh. The dielectric-dependent hybrid is PBE0 with its share of exact exchange set to 1 over PBEsol's mean optical permittivity there.", "definitions": "Permittivities are relative and at fixed strain, for one domain with classical ions at 0 K, and have no part from moving walls, hopping defects or carriers. a, b and c are the conventional axes of the ideal perovskite structure, as this cell deforms them. Where it shears them, values along a, b and c are along the three perpendicular directions that lie nearest to them. A mean is a third of the trace. A numerical range is for every force constant being 0.1 eV/Å² stiffer or softer, and a permittivity is given as over a value where a direction that carries a dipole is too flat to resolve. The permittivity between two fields is the change in electric displacement over the change in field, each applied to the relaxed cell. An axis's soft mode is the lowest transverse vibration that gives at least a tenth of the ions' permittivity along it, or else the one that gives most. Where several give about a tenth, a slight change in the forces can change which that is. Even with no strain, a film's plane can split equal vibrations, and so their share. A negative frequency is an imaginary one. A polar distortion is one that allows a polarisation which the ions on their ideal sites wouldn't, and may be only a dopant's off-centring. Shifts are from the nearest ideal sites, less the anions' mean shift. Their polarisation has no part from the electrons, and includes that of the atoms that move around a dopant or vacancy, which isn't ferroelectricity. Space groups hold within 0.012 Å, and coordinations are Hoppe's effective ones. A cell's framework is the bonds of the cations on Ti's sites, up to 1.3 times each one's mean length. The cell counts as its phase while it keeps most of the ideal framework's bonds, gains few others, and keeps roughly its shape, so it may be tilted, distorted, or rebuilt around a dopant.", "known_errors": ["Against measurements, where the first method is judged by marks that were set beforehand. In these checks alone, a cell with any polar distortion counts as having a 1/ε of 0, since none of the measured crystals is ferroelectric.", "1/ε of titanates and KTaO₃ at room temperature, in r²SCAN+rVV10, PBEsol and the LDA: 5 values are off by a mean 46%, 61% and 32%, or with signs −43%, −61% and −12% (mark 20%). That misses. Scored again afterwards, with each polar cell's own permittivity: 5 values are off by a mean 36%, 42% and 32%, or with signs −33%, −41% and −12%.", "1/ε of rutile, titanates and BaZrO₃ under 50 K, in r²SCAN+rVV10, PBEsol and the LDA: 6 values are off by a mean 32%, 49% and 31%, or with signs −27%, −49% and −2.7% (mark 20%). That misses.", "1/ε between undoped oxides or their axes, in r²SCAN+rVV10, PBEsol and the LDA: 20 changes are off by 23%, 24% and 26% of their mean size (mark 50%); the sign is right in 20, 20 and 20 of 20 (mark 80%). That passes. Scored again afterwards, with each polar cell's own permittivity: 20 changes are off by 24%, 26% and 26% of their mean size; the sign is right in 20, 19 and 20 of 20.", "1/ε with doping or alloying, in rutile, perovskites and MgO, where Al in rutile has only a sign, in r²SCAN+rVV10, PBEsol and the LDA: 7 changes are off by 132%, 122% and 136% of their mean size (mark 50%); the sign is right in 8, 5 and 7 of 10 (mark 80%). That misses. Scored again afterwards, with each polar cell's own permittivity: 7 changes are off by 62%, 72% and 63% of their mean size; the sign is right in 8, 6 and 7 of 10.", "Whether a crystal, alloy or strained film is ferroelectric when cold, in r²SCAN+rVV10, PBEsol and the LDA: it's right in 17, 15 and 17 of 19 (mark 80%). That passes.", "Anatase's soft mode under strain, with no measurement on strained rutile, in r²SCAN+rVV10, PBEsol and the LDA: 3 changes are off by 113%, 121% and 62% of their mean size (mark 50%); the sign is right in 3, 3 and 3 of 3 (mark 100%). That misses.", "SrTiO₃'s permittivity between ±1 MV/cm at room temperature, from a fit that is probably extrapolated, and which of two directions in rutile a field lowers more, in r²SCAN+rVV10, PBEsol and the LDA: 1 value is off by 39%, 54% and 17%, or with signs 39%, 54% and 17% (mark 30%); the sign is right in 1, 1 and 1 of 1 (mark 100%). That misses.", "Undoped oxides' soft modes at room temperature, in r²SCAN+rVV10, PBEsol and the LDA: 11 values are off by a mean 17%, 27% and 15%, or with signs −14%, −27% and −9% (mark 15%). That misses.", "Lattice constants from rutile to RuO₂, IrO₂ and SnO₂, in r²SCAN+rVV10, PBEsol and the LDA: 6 changes are off by 10%, 17% and 16% of their mean size (mark 20%); the sign is right in 6, 6 and 6 of 6 (mark 100%). That passes.", "Undoped oxides' lattice constants at room temperature, in r²SCAN+rVV10, PBEsol and the LDA: 12 values are off by a mean 0.2%, 0.3% and 1.2%, or with signs −0.2%, −0.3% and −1.2% (mark 0.5%). That passes.", "Undoped oxides' optical permittivity, which for the first method is PBEsol's on its structure, in r²SCAN+rVV10, PBEsol and the LDA: 7 values are off by a mean 15%, 16% and 15%, or with signs 15%, 16% and 15% (mark 10%). That misses.", "Undoped oxides' gaps, mostly optical ones, in HSE06, the dielectric-dependent hybrid, r²SCAN+rVV10, PBEsol and the LDA: 18 values are off by a mean 8%, 6%, 29%, 42% and 40%, or with signs −2.6%, 3.0%, −29%, −42% and −40% (mark 10%); 11 changes are off by 38%, 20%, 38%, 48% and 43% of their mean size (mark 50%); the sign is right in 10, 11, 10, 9 and 10 of 11 (mark 80%). That passes.", "Undoped SrTiO₃ is slightly ferroelectric here in r²SCAN+rVV10 and PBEsol, but not in the LDA, so a change that undoes this can raise its permittivity. The real crystal isn't polar even when cold, because of its ions' quantum motion, which is left out here.", "A ferroelectric cell's permittivity is that of one frozen domain. So a dopant or strain that makes it more polar can lower it here, and yet raise it at room temperature, by bringing the Curie point nearer. No such permittivity has a check against measurements.", "A finer k-mesh moved a soft mode's force constant by up to 0.1 eV/Å² in rutile, anatase and SrTiO₃, which is about 3% of a permittivity of 100, and 30% of one of 1,000. Equivalent axes can differ by as much. Four cases were repeated whole on finer meshes, which moved their gaps by under 1%.", "In the first 63 repeats in Quantum ESPRESSO, with other potentials, PBEsol's 1/ε differed by a median 3%. Soft crystals differed more: KTaO₃'s permittivity was about 330 here and 2,500 there, and BaO's 109 and 75.", "A doped cell is one arrangement, and not an average over them. So the arrangement, and the cell's shape, can decide the sign of a change, and of a trend with the share.", "The learned potential slightly favours polar forms. Of the first 135 cells that were searched again from another seed, two ended lower, by 1 and 4 meV per formula unit. "], "static_permittivity_normal_to_the_film": {"r²SCAN+rVV10": 71.0, "PBEsol": 78.2, "LDA": 60.8}, "static_permittivity_along_a_b_c": {"r²SCAN+rVV10": [66.1, 113, 71.0], "PBEsol": [76.4, 161, 78.2], "LDA": [59.4, 93.2, 60.8]}, "mean_static_permittivity": {"r²SCAN+rVV10": 83.4, "PBEsol": 105, "LDA": 71.1}, "optical_permittivity_along_a_b_c": {"PBEsol on the r²SCAN+rVV10 structure": [5.67, 5.8, 5.69], "PBEsol": [5.65, 5.78, 5.69], "LDA": [5.65, 5.79, 5.69]}, "normal to the film": {"static_permittivity's_numerical_range": {"r²SCAN+rVV10": [69.0, 73.2], "PBEsol": [75.6, 80.9], "LDA": [59.3, 62.3]}, "permittivity_between_fields_of_±1_MV_per_cm": {"r²SCAN+rVV10": 68.5, "PBEsol": 74.7, "LDA": 59.6}, "polarisation_gained_in_each_field_uC_per_cm2": {"r²SCAN+rVV10": [5.95, 6.01], "PBEsol": [6.45, 6.61], "LDA": [5.15, 5.22]}, "energy_stored_in_each_field_J_per_cm3": {"r²SCAN+rVV10": [2.9, 2.94], "PBEsol": [3.14, 3.22], "LDA": [2.53, 2.58]}}, "soft_mode_along_a_b_c_per_cm": {"r²SCAN+rVV10": [100, 110, 150], "PBEsol": [95, 51, 142], "LDA": [101, 65, 154]}, "its_share_of_the_ions'_permittivity": {"r²SCAN+rVV10": [0.15, 0.19, 0.42], "PBEsol": [0.13, 0.22, 0.58], "LDA": [0.12, 0.11, 0.11]}, "the_cell's_lowest_and_highest_optical_vibration_per_cm": {"PBEsol": [51, 816]}, "gap_eV": {"r²SCAN+rVV10": 2.39, "PBEsol": 2.06, "LDA": 2.07, "HSE06": 3.54, "dielectric-dependent hybrid": 3.6}, "dielectric-dependent_hybrid's_share_of_exact_exchange": 0.175, "space_group": {"r²SCAN+rVV10": "P2, barely polar", "PBEsol": "P2, barely polar", "LDA": "P2, barely polar"}, "a_b_c_A": {"r²SCAN+rVV10": [3.818, 3.818, 3.918], "PBEsol": [3.811, 3.811, 3.915], "LDA": [3.776, 3.776, 3.883]}, "angles_deg": {"r²SCAN+rVV10": [90.0, 90.0, 90.0], "PBEsol": [90.0, 90.0, 90.0], "LDA": [90.0, 90.0, 90.0]}, "volume_per_formula_unit_A3": {"r²SCAN+rVV10": 57.13, "PBEsol": 56.85, "LDA": 55.38}, "mean_polar_shift_of_Ti_along_a_b_c_A": {"r²SCAN+rVV10": [0.0, 0.0, -0.008], "PBEsol": [0.0, 0.0, -0.004], "LDA": [0.0, 0.0, -0.005]}, "polarisation_of_the_ions'_shifts_by_formal_charges_uC_per_cm2": {"r²SCAN+rVV10": 0.2, "PBEsol": 0.6, "LDA": 0.5}, "mean_angle_at_the_anions_that_join_octahedra_deg": {"r²SCAN+rVV10": 171.7, "PBEsol": 170.6, "LDA": 170.4}, "as_a_film": {"normal_along_a_b_c": [0.0, 0.0, 1.0], "electrode's_a_A": {"r²SCAN+rVV10": [3.818], "PBEsol": [3.811], "LDA": [3.776]}, "strain_of_a_that_sets_the_plane_percent": {"r²SCAN+rVV10": [-1.21], "PBEsol": [-1.28], "LDA": [-1.29]}, "mean_stress_in_the_plane_GPa": {"r²SCAN+rVV10": -3.1, "PBEsol": -3.0, "LDA": -3.2}, "energy_over_the_stress-free_cell_meV_per_formula_unit": {"r²SCAN+rVV10": 9.6, "PBEsol": 9.5, "LDA": 9.4}}, "what_explains_them_in_r²SCAN+rVV10": {"by_element": {"Sr": {"mean_bond_A": 2.695, "shortest_bond_A": 2.58, "coordination": 11.1, "largest_shift_A": 0.09, "mean_PBEsol_born_charge_along_a_b_c_e": [2.58, 2.51, 2.67]}, "La": {"mean_bond_A": 2.653, "shortest_bond_A": 2.538, "coordination": 10.9, "largest_shift_A": 0.09, "mean_PBEsol_born_charge_along_a_b_c_e": [4.09, 4.39, 4.36]}, "Ti": {"mean_bond_A": 1.943, "shortest_bond_A": 1.927, "coordination": 6.0, "largest_shift_A": 0.03, "mean_PBEsol_born_charge_along_a_b_c_e": [6.39, 6.69, 6.28]}, "Al": {"mean_bond_A": 1.908, "shortest_bond_A": 1.889, "coordination": 6.0, "largest_shift_A": 0.0, "mean_PBEsol_born_charge_along_a_b_c_e": [3.92, 3.84, 3.96]}, "O": {"largest_shift_A": 0.35, "mean_PBEsol_born_charge_along_a_b_c_e": [-2.91, -2.99, -2.93]}}, "framework's_bonds": {"ideal": 24, "lost": 0, "new": 0}, "valence_edge": {"over_the_mean_potential_at_the_oxygen_cores_eV": 122.25, "elements'_shares": {"O": 0.97}}, "conduction_edge": {"over_the_mean_potential_at_the_oxygen_cores_eV": 124.64, "elements'_shares": {"Ti": 0.96}}}, "changes": {"from": "perovskite SrTiO₃ with 1 La for Sr and 1 Al for Ti in 4 formula units, in the lowest arrangement found, as a (001) film at 0% biaxial strain", "1000 over the static permittivity normal to the film": {"r²SCAN+rVV10": -2.4, "PBEsol": -2.2, "LDA": -2.0, "methods_agree_on_the_sign": "yes"}, "1000 over the mean static permittivity": {"r²SCAN+rVV10": 5.6, "PBEsol": 0.8, "LDA": 3.8, "methods_agree_on_the_sign": "yes"}, "the permittivity between fields of ±1 MV/cm normal to the film": {"r²SCAN+rVV10": 8.5, "PBEsol": 9.3, "LDA": 5.8, "methods_agree_on_the_sign": "yes"}, "the gap, in eV": {"r²SCAN+rVV10": 0.03, "PBEsol": 0.02, "LDA": 0.05, "HSE06": 0.05, "dielectric-dependent hybrid": 0.04, "methods_agree_on_the_sign": "too close to tell"}}, "r²SCAN+rVV10_structure": {"cell_A": [[3.818, 3.818, 0.0], [3.818, -3.818, 0.0], [0.0, 0.0, -7.836]], "fractional_positions": {"Sr": "0.0000 0.0000 0.4916; 0.0000 0.0000 0.0108; 0.5000 0.5000 0.0076", "La": "0.5000 0.5000 0.4882", "Ti": "0.0000 0.5000 0.7541; 0.5000 0.0000 0.7514; 0.5000 0.0000 0.2473", "Al": "0.0000 0.5000 0.2496", "O": "0.0000 0.5000 0.4991; 0.0000 0.5000 0.0005; 0.2110 0.2094 0.7493; 0.5000 0.0000 0.5006; 0.2603 0.2665 0.2549; 0.5000 0.0000 0.9989; 0.2955 0.7058 0.7431; 0.2394 0.7552 0.2527; 0.7045 0.2942 0.7431; 0.7890 0.7906 0.7493; 0.7606 0.2448 0.2527; 0.7397 0.7335 0.2549"}}, "notes_on_the_results": {"doubts": ["The dopants have one of several orientations to the film, the same at every strain. In the stress-free cell, PBEsol's permittivity is 68.8 normal to this plane, and 68.8 to 189 over the planes that are equivalent without dopants or distortions."]}, "run_times": ["a search with the learned potential PET-MAD, 3 runs (20 atoms): 65 to 79 s each on 16 vCPUs (AMD EPYC, Intel Xeon).", "PBEsol relaxation in VASP, 5 runs (20 atoms): 85 to 688 s each on 16 vCPUs (AMD EPYC, Intel Xeon).", "PBEsol forces on displaced atoms in VASP, 11 runs (20 atoms): 585 to 1,162 s each on 16 vCPUs (AMD EPYC, Intel Xeon).", "r²SCAN+rVV10 relaxation in VASP, 4 runs (20 atoms): 838 to 1,617 s each on 16 vCPUs (AMD EPYC, Intel Xeon).", "PBEsol permittivity and Born charges by perturbation theory in VASP, 3 runs (20 atoms): 465 to 723 s each on 16 vCPUs (AMD EPYC, Intel Xeon).", "r²SCAN+rVV10 forces on displaced atoms in VASP, 9 runs (20 atoms): 475 to 824 s each on 16 vCPUs (AMD EPYC, Intel Xeon).", "r²SCAN+rVV10 relaxation under constant forces in VASP, 2 runs (20 atoms): 649 to 1,072 s each on 16 vCPUs (AMD EPYC).", "r²SCAN+rVV10 levels on a fine mesh in VASP (20 atoms): 279 s on 16 vCPUs (Intel Xeon).", "PBEsol relaxation under constant forces in VASP, 2 runs (20 atoms): 157 to 193 s each on 16 vCPUs (AMD EPYC, Intel Xeon).", "PBEsol levels on a fine mesh in VASP, 3 runs (20 atoms): 118 to 218 s each on 16 vCPUs (AMD EPYC, Intel Xeon).", "LDA relaxation in VASP, 3 runs (20 atoms): 155 to 1,064 s each on 16 vCPUs (AMD EPYC, Intel Xeon).", "LDA forces on displaced atoms in VASP, 4 runs (20 atoms): 126 to 1,012 s each on 16 vCPUs (AMD EPYC, Intel Xeon).", "LDA permittivity and Born charges by perturbation theory in VASP (20 atoms): 817 s on 16 vCPUs (AMD EPYC).", "LDA relaxation under constant forces in VASP, 2 runs (20 atoms): 99 to 107 s each on 16 vCPUs (Intel Xeon).", "LDA levels on a fine mesh in VASP (20 atoms): 143 s on 16 vCPUs (AMD EPYC).", "HSE06 single point in VASP, 2 runs (20 atoms): 337 to 408 s each on 32 vCPUs (AMD EPYC).", "dielectric-dependent hybrid single point in VASP (20 atoms): 338 s on 32 vCPUs (AMD EPYC)."]}